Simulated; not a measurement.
{"material": "amorphous Zr₆₆Al₃₄ oxide", "nominal_atomic_percent": {"Al": 12.01, "O": 64.66, "Zr": 23.32}, "how_its_cells_were_made": "The learned potential PET-MAD-S 1.6 cooled 6 melts of about 100 atoms (starting temperature 3500 to 3900 K) at 77 to 87 K/ps, with its pressure corrected to DFT's, to 45% of their starting temperature, and then to 300 K in a few ps. VASP, in r²SCAN+rVV10 without spin, then relaxed each glass's atoms and volume at 0 K. Springs kept the hot anions from pairing. So fast a quench leaves more disorder than a real glass has, and the composition may really crystallise or unmix.", "cell": "Number 2 of 6. One cell's values scatter about the glass's.", "atoms_in_the_cell": {"Al": 12, "O": 64, "Zr": 23}, "structure": {"method": "A learned potential's quench, last relaxed in r²SCAN+rVV10 by our DFT code.", "cubic_cell_side_angstrom": 10.509, "positions_angstrom": {"Al": [[8.22, 2.73, 10.28], [6.47, 4.44, 7.89], [3.99, 9.49, 10.42], [4.68, 6.1, 4.24], [8.8, 3.78, 2.71], [6.74, 6.23, 10.18], [6.69, 9.8, 5.18], [4.58, 9.51, 7.32], [1.33, 1.05, 0.31], [1.82, 2.67, 5.61], [3.59, 10.18, 4.78], [7.32, 5.17, 4.6]], "O": [[1.44, 4.15, 6.57], [2.45, 3.39, 9.05], [3.02, 9.6, 6.37], [8.15, 3.51, 4.4], [9.43, 9.28, 9.82], [7.47, 5.23, 2.73], [6.59, 7.83, 0.47], [3.02, 8.02, 0.36], [5.78, 8.74, 6.35], [0.6, 6.37, 4.92], [4.82, 3.85, 8.27], [0.49, 8.81, 5.81], [0.4, 7.31, 0.19], [3.67, 3.05, 5.79], [4.8, 2.47, 0.25], [1.96, 5.21, 0.71], [0.47, 5.27, 8.81], [4.44, 0.72, 7.83], [1.69, 1.65, 7.04], [1.62, 3.11, 3.92], [10.29, 4.66, 2.22], [7.63, 2.95, 1.47], [5.55, 5.14, 0.42], [5.54, 1.96, 2.95], [8.24, 8.83, 5.64], [1.08, 8.15, 2.91], [6.37, 6.83, 4.56], [1.09, 9.04, 8.44], [8.88, 7.62, 2.57], [0.67, 10.45, 1.44], [9.54, 2.07, 2.62], [0.68, 1.17, 9.26], [4.9, 6.81, 2.54], [9.88, 3.26, 10.15], [6.61, 2.47, 6.84], [3.77, 3.89, 2.02], [9.5, 3.71, 7.12], [9.19, 0.62, 7.3], [6.52, 6.2, 8.46], [8.72, 6.23, 5.25], [7.14, 3.54, 9.21], [6.68, 9.42, 3.43], [2.82, 6.1, 3.62], [1.78, 6.66, 7.22], [3.45, 5.92, 9.02], [7.52, 8.85, 8.17], [5.48, 4.42, 4.13], [9.27, 7.12, 7.55], [7.58, 1.18, 9.72], [2.74, 0.76, 3.74], [3.72, 8.85, 8.71], [3.58, 8.54, 4.2], [2.88, 0.41, 10.25], [3.93, 6.18, 5.88], [0.08, 1.76, 5.16], [1.91, 2.14, 1.55], [4.03, 9.84, 1.78], [8.36, 5.75, 0.08], [7.53, 0.89, 4.86], [5.49, 10.39, 10.07], [9.65, 10.11, 3.48], [8.16, 9.94, 1.37], [6.82, 5.08, 6.33], [5.12, 0.39, 5.18]], "Zr": [[1.87, 4.57, 2.67], [7.99, 0.7, 2.86], [9.6, 9.21, 7.69], [6.81, 7.63, 2.57], [10.03, 8.83, 1.29], [10.31, 5.62, 6.7], [3.03, 7.89, 2.35], [0.59, 3.05, 8.42], [3.66, 4.35, 10.36], [9.76, 7.98, 4.43], [3.86, 1.36, 1.85], [0.67, 1.13, 3.3], [10.22, 5.34, 0.21], [2.16, 7.56, 5.45], [1.92, 7.29, 9.25], [7.38, 9.6, 10.0], [5.45, 2.44, 5.18], [5.87, 3.98, 2.08], [2.28, 0.18, 8.19], [3.27, 4.84, 7.26], [5.7, 1.82, 9.0], [7.25, 7.19, 6.71], [8.77, 2.09, 6.06]]}}, "density": {"method": "The volume that VASP's r²SCAN+rVV10 gave after the learned potential's quench.", "known_error": "It was 4% from the measured density (root mean square) in 45 oxide glasses and dense films.", "g_per_cm3": 4.93}, "thermal_conductivity": {"method": "Calculated by the harmonic theory of Allen and Feldman, in r²SCAN+rVV10 without spin, by our plane-wave PAW DFT code. That relaxed the cell's atoms again at its volume, to 0.003 eV/Å, and found its force constants by perturbation theory, at 500 eV and Γ. They were interpolated to 4×4×4 wavevectors, with the long-ranged forces of the Born charges. A mode's diffusivity sums its couplings to the others by the heat flux, and we gave that sum's delta function a Gaussian's standard deviation of 1.3 meV, which is four spacings of the lower half of the modes. The modes have Bose–Einstein statistics, and the structure is frozen at every temperature. Anharmonicity, the long free paths of sound waves, any electrons' heat and a film's interfaces are left out.", "known_error": "It usually reads low, and it failed its check on films. For about 55 bulk oxide glasses at room temperature, it gave a median 0.8 of the measured value, and 0.65 to 1.1 for eight in ten. About a quarter of those were measured as diffusivities, which we multiplied by our own heat capacities. For 19 oxide and nitride films the median was 0.8 too, but that range was 0.5 to 1.6, and it predicted the changes between one laboratory's films no better than assuming none. In–Zn and In–Ga–Zn oxides read 0.45 to 0.75, and no oxide of Hf or Zr could be checked. Other temperatures are nearly unchecked, and the cold values can be much lower still, as Si₃N₄'s was at 100 K.", "at_300_k_w_per_m_k": 1.09, "along_x_y_and_z_at_300_k_w_per_m_k": [1.09, 1.01, 1.19], "by_temperature_w_per_m_k": {"100 K": 0.483, "150 K": 0.712, "200 K": 0.883, "250 K": 1.01, "300 K": 1.09, "400 K": 1.21, "500 K": 1.27, "600 K": 1.31}}, "dielectric_response": {"method": "Perturbation theory in r²SCAN+rVV10 by our DFT code, on a shifted 2×2×2 mesh, with the ions' part from the harmonic modes at Γ. One soft mode can dominate that part in a cell.", "known_error": "These weren't themselves checked against measurements. In 356 oxide cells both constants were a median 2% above those of a method in VASP, whose static constant erred by about 25% against measured oxides. That one was 1.6 to 1.8 times too high for five of nine films with much La or Zr, and only 0.4 to 0.6 of the four highest measured constants, those of Nb₂O₅, SrTa₂O₆, LaLuO₃ and a bismuth borate.", "electronic_dielectric_constant": 4.21, "static_dielectric_constant": 21.2, "mean_born_charges_e": {"Al": 3.02, "O": -2.36, "Zr": 5.0}}, "run_times": ["r²SCAN+rVV10 relaxation, perturbation theory with a field and Allen–Feldman sums in our DFT code (99 atoms): 471 s on 16 vCPUs (AMD EPYC)."]}